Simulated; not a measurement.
{"formula": "Ag4InAl2", "space_group": "P3m1", "property": "optical response and colour of a metal", "method": {"name": "r²SCAN", "program": "dft", "known_error": "In our tests on 21 metals, its reflectance near 633 nm missed the measured one by 4 percentage points in the median, but by 19 to 28 in copper, TiN and AuAl₂, and in an earlier test by 38 in VN."}, "notes": ["The spectrum is that of independent particles, without local fields or spin–orbit coupling. The free electrons' damping isn't calculated, but taken as 0.1 eV. The transitions between bands are smeared by 0.1 eV, and their lifetimes, which would smooth peaks and dips, are left out.", "A reflectance is a flat surface's at normal incidence, and the colour is that of its mirror reflection in daylight. They and ε are means over polarisations. The film is free-standing and has that mean ε, and the sunlight is AM1.5G. The sphere is far smaller than the wavelength, and a value for a range is a mean over photon energy. The dip is the lowest clear local minimum from 390 to 750 nm, and its place is only rough.", "r²SCAN puts the filled d bands of Ag too high, so any transitions from them begin too low, in a true metal by some tenths of an eV.", "The lowest plasmon is taken as the first energy at which ε₁ rises through zero with an ε₂ under 2, or under 5 if that zero is sharp. The strongest peak of energy loss can lie far higher. Over 8 eV ε₁ often grazes zero, so the plasmon can be many eV wide, and another zero could have counted. Its energy hasn't been tested against measurement."], "structure": {"cell": {"a": 3.002, "c": 15.881}, "sites": [["Ag", "1a", 0, 0, 0], ["Ag", "1a", 0, 0, 0.2691], ["Ag", "1b", "1/3", "2/3", 0.4158], ["Ag", "1b", "1/3", "2/3", 0.7286], ["In", "1c", "2/3", "1/3", 0.571], ["Al", "1c", "2/3", "1/3", 0.1363], ["Al", "1c", "2/3", "1/3", 0.8632]], "relaxed_in": "r²SCAN", "starting_structure": "a calculated one from the Alexandria database"}, "values": {"unscreened_plasma_energy_of_free_electrons_eV": 6.46, "least_unscreened_plasma_energy_over_polarisations_eV": 5.77, "polarisation_of_plasmon_and_onset": "across c", "lowest_plasmon_eV": 10.07, "interband_onset_eV": null, "reflectance_percent": {"450 nm": 77, "550 nm": 76, "633 nm": 74, "650 nm": 74}, "permittivity_at_633_nm": {"ε1": -20, "ε2": 26}, "dip_in_reflectance": {"wavelength_nm": 740, "reflectance_percent": 72}, "interband_ε2": {"0.5 eV": 149, "0.75 eV": 67, "1 eV": 51, "1.25 eV": 36, "1.5 eV": 28, "2 eV": 25, "3 eV": 8.3, "5 eV": 2.9}, "plasmonic_quality_−ε1/ε2_at_633_nm": 0.76, "colour_CIELAB": {"L*": 90, "a*": -1, "b*": -1, "C*": 2}, "sunlight_absorbed_by_an_opaque_piece_percent": 22, "daylight_through_a_10_nm_film_percent": 16, "width_of_hyperbolic_range_eV": 0.0, "absorption_of_a_small_sphere_in_water_um2_per_um3": {"400 to 700 nm": 9.3, "700 to 1350 nm": 2.9}, "mean_interband_ε2_from_800_to_2500_nm": 58}, "ground_state": {"method": "r²SCAN", "program": "dft", "energy_above_hull_meV_per_atom": 63, "magnetic_order": "none"}, "notes_on_the_results": {"notes": ["The free electrons' plasma energy is 6.46 eV (6.8 across c and 5.8 along c). The plasmon is given for light polarised across c, where the crystal conducts best. With the transitions between bands, the lowest plasmon lies at 10.07 eV, where that polarisation's ε₁ rises through zero and ε₂, with the free electrons' part, is 1.3.", "For light polarised across c, the ε₂ of the transitions between bands is already over 1 at 0.3 eV, the lowest energy that is looked at, so no onset is given. A clear window, in which it stays under 1 just above the plasmon, is looked for only where the plasmon lies under 5 eV.", "At 633 nm, by axis, ε is −24 + 25i across c and −10 + 28i along c. Depending on the polarisation, it reflects 77% across c and 66% along c, a contrast of 11 points.", "The absorption of a small sphere of it in water has no strong, clear peak between 0.5 and 5 eV, but rises to 186 μm² per μm³ by 5 eV. The sphere's plasmon needs ε₁ near −3.5 and a small ε₂.", "The remaining notes are on the crystal's structure and ground state.", "The crystal's relaxation began in space group Cm with 7 atoms in the primitive cell, and ended within 0.03 Å of the higher symmetry of space group P3m1."]}, "run_times": {"this_property": ["r²SCAN single point with independent-particle optics (7 atoms, 480 k-points, 86 bands, k·p interpolation between the k-points): 2.5 min on 4 vCPUs (AMD EPYC)."]}}